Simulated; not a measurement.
{"formula": "CsYHgSe3", "space_group": "Cmcm", "property": "dielectric response", "method": {"name": "r²SCAN perturbation theory for the field, and r²SCAN+rVV10 finite displacements for the vibrations, at 0 K", "program": "dft", "known_error": "In our tests against measurements, in r²SCAN, electronic permittivities of main-group and closed-shell compounds were typically 4% too high (65 crystals), and static ones under 20 were 4% off (85, mostly measured at room temperature)."}, "notes": ["The indices and the reflectance, at normal incidence, hold well below the gap and above the vibrations, and the polarisability is by Clausius and Mossotti's relation. A single permittivity is a mean over directions, and the single index and the reflectance follow from the mean electronic permittivity. The principal indices are listed lowest first, and the birefringence is their spread.", "Tensors have x along a and y in the plane of a and b, and a Born tensor is that of the atom at its site's listed position, with a row for each direction of the field. An element's sites are numbered in the structure's order.", "The listed frequencies are harmonic, at Γ and transverse, with each degenerate set given once. Stability away from Γ wasn't calculated.", "The values leave out spin–orbit coupling.", "The remaining notes are on the crystal's structure and ground state.", "The gap in r²SCAN+rVV10 is typically 20 to 30% too narrow, by our tests."], "structure": {"cell": {"a": 4.237, "b": 15.836, "c": 11.044}, "sites": [["Cs", "4c", 0, 0.2563, 0.25], ["Y", "4a", 0, 0, 0], ["Hg", "4c", 0, 0.549, 0.25], ["Se", "4c", 0, 0.9401, 0.25], ["Se", "8f", 0, 0.3777, 0.5401]], "relaxed_in": "r²SCAN+rVV10", "starting_structure": "a measured one from the Crystallography Open Database"}, "values": {"static_permittivity": 12.6, "electronic_permittivity": 5.62, "ionic_permittivity": 6.94, "refractive_index": 2.37, "principal_refractive_indices": [2.099, 2.456, 2.534], "birefringence": 0.434, "reflectance_below_the_gap": 0.165, "electronic_polarisability_Å3_per_formula_unit": 26.8, "static_permittivity_tensor": [[14.7, 0, 0], [0, 7.81, 0], [0, 0, 15.2]], "electronic_permittivity_tensor": [[6.03, 0, 0], [0, 4.41, 0], [0, 0, 6.42]], "born_charges_e": [{"site": "Cs", "mean": 1.43, "tensor": [[1.09, 0, 0], [0, 1.91, 0], [0, 0, 1.29]]}, {"site": "Y", "mean": 3.52, "tensor": [[4.37, 0, 0], [0, 1.66, 0.4], [0, 0.69, 4.52]]}, {"site": "Hg", "mean": 1.71, "tensor": [[2.11, 0, 0], [0, 0.99, 0], [0, 0, 2.05]]}, {"site": "Se1", "mean": -2.41, "tensor": [[-2.58, 0, 0], [0, -1.33, 0], [0, 0, -3.3]]}, {"site": "Se2", "mean": -2.13, "tensor": [[-2.5, 0, 0], [0, -1.61, -0.02], [0, 0.15, -2.28]]}], "infrared_active_frequencies_cm-1": [42, 45, 49, 54, 59, 76, 82, 119, 134, 135, 140, 163, 167, 184, 202, 207], "permittivity_that_each_adds": [0.09, 0.38, 0.3, 0.17, 0.25, 0.59, 0.06, 0.01, 2.25, 2.52, 0.09, 0.0, 0.01, 0.06, 0.18, 0.01], "other_optical_frequencies_cm-1": [34, 34, 49, 50, 51, 62, 70, 111, 112, 128, 135, 138, 142, 145, 163, 181, 196], "highest_polar_longitudinal_frequency_cm-1": 216}, "ground_state": {"method": "r²SCAN+rVV10", "program": "dft", "energy_above_hull_meV_per_atom": 0, "magnetic_order": "none"}, "notes_on_the_results": {"notes": ["Of the 6.94 that the ions add to the mean permittivity, 2.52 comes from the vibration at 135 cm⁻¹ (kinetic energy 48% Se and 45% Y), 2.25 from that at 134 cm⁻¹ (49% Se and 47% Y) and 0.59 from that at 76 cm⁻¹ (79% Cs and 11% Hg). The lowest vibration that adds 0.1 or more is at 45 cm⁻¹ (56% Hg, 28% Se and 14% Y), and adds 0.38. The polar vibrations' mean frequency, weighted by what each adds and taken over inverse squares, is 91 cm⁻¹. That leaves out those under 45 cm⁻¹, which together add only 0.09.", "The lowest optical vibration's kinetic energy is 67% Hg, 17% Cs and 16% Se, and the highest one's 58% Se, 23% Y and 19% Hg.", "The structure's symmetry forbids piezoelectricity."]}, "run_times": {"this_property": ["r²SCAN+rVV10 finite-difference Γ-point phonons with their ground state (12 atoms, 40 k-points): 59 s on 16 vCPUs (AMD EPYC).", "r²SCAN DFPT permittivity and Born charges with their ground state (12 atoms, 40 k-points, further k-points of its own for the field's response): 2.2 min on 16 vCPUs (Intel Xeon).", "Together these used 51 vCPU-minutes."]}}